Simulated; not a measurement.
{"formula": "ZnS2", "space_group": "Pa-3", "property": "the gap in a hybrid that is tuned to an exact condition in this crystal", "method": {"name": "an optimally tuned hybrid, starting from the crystal as relaxed in r²SCAN", "program": "Our DFT code; Quantum ESPRESSO 7.5 and the patched development version 8.0dev_s227 for the tuning; Wannier90 4.0.3", "run_in": "an optimally tuned hybrid with spin–orbit coupling", "in_general": "It is a PBE-based variant of Wing et al.'s hybrid (arXiv:2012.03278). Exact exchange has a share 1/ε∞ at long range. At short range it is tuned until removing an electron from a valence Wannier function costs its level's depth. Elements beyond Ni bring spin–orbit coupling. On 16 simple solids' measured cells, ours missed measured gaps by 0.13 eV on average, 0.4 at worst, allowing for omitted zero-point motion. Quantum ESPRESSO gives the energies, Wannier90 the function, pydefect the images' term and our DFT code the bands. Our own scripts find the share and the function's level and spread, and take spin–orbit coupling and off-mesh edges from a simpler hybrid.", "caveats": ["With r²SCAN's permittivity in place of a hybrid's, this version's gaps lay 0.1 eV under the published method's on average in 16 solids, and 0.3 eV under at most."]}, "notes": ["The crystal as relaxed in r²SCAN was calculated, with no atom moved, in a hybrid based on PBE whose share of exact exchange changes smoothly with the distance between electrons, from one value to another, and is half-way at 1.3 Å. That distance, set by a range parameter of 0.2 per bohr, is held fixed. Quantum ESPRESSO and Wannier90 tuned the share, and our DFT code gave the bands."], "values": {"band_gap_by_the_optimally_tuned_hybrid_in_eV": 2.72, "excess_of_the_least_direct_gap_over_the_band_gap_by_the_optimally_tuned_hybrid_in_eV": 0.37, "tuned_share_of_exact_exchange_at_short_range_in_%": 25.6, "spread_of_the_Wannier_function_that_it's_tuned_on_in_Å²": 2.23}, "structure": {"cell": {"a": 5.949}, "sites": [["Zn", "4a", 0, 0, 0], ["S", "8c", 0.3994, 0.3994, 0.3994]], "relaxed_in": "r²SCAN", "starting_structure": "a calculated one from the Materials Project"}, "notes_on_the_results": {"notes": ["At long range the share is 13.3%, the inverse of the electronic permittivity, which by perturbation theory in r²SCAN is 7.52.", "The share at short range was tuned on a Wannier function of the topmost isolated valence bands (10 per formula unit). Of the functions nearest to S, which make up 93% of the levels near the valence top, it had the highest mean level in a first trial. Its centre is at S, and its spread is 2.23 Å².", "In exact theory, taking an electron out of the highest filled level costs just that level's depth. A solid's bands are too spread out to show whether a hybrid obeys this, so it is asked of the function. In a cell of 48 atoms, with 0.29 eV added for the hole's periodic images, taking the electron out cost 0.01 eV more than the depth at a share of 25%, and 0.07 eV less than the depth at a share of 29%. A straight line through those gives the tuned share, 25.6%. An error of a tenth in the images' term would move that by 1.4 points.", "Band gap in the tuned hybrid, with spin–orbit coupling: 2.72 eV, indirect, from Γ to a point near k = (0.23, 0.23, 0.23). The least direct gap is 3.09 eV, at Γ. Without the coupling the band gap is 2.73 eV. Here k is in the reciprocal axes of the conventional cell."]}, "run_times": {"this_calculation": ["Our DFT code, r²SCAN DFPT permittivity and Born charges with their ground state (12 atoms, 5×5×5 k-mesh, further k-points of its own for the field's response): 14 s on 16 vCPUs (AMD EPYC).", "pydefect, image-charge correction: 3 s on 4 vCPUs (AMD EPYC).", "Our DFT code, PBE-based global hybrid single point with band energies (12 atoms, 54 k-points, bands at 3 k-points): 37 s on 16 vCPUs (Intel Xeon).", "Our DFT code, range-separated hybrid single point (12 atoms, 54 k-points): 13 s on 16 vCPUs (Intel Xeon).", "Our DFT code, r²SCAN+SOC single point with band energies (12 atoms, 32 k-points, with a search for the band edges over many further k-points): 9 s on 16 vCPUs (AMD EPYC).", "Our DFT code, PBE-based global hybrid+SOC single point with band energies (12 atoms, 54 k-points, bands at 1 k-point): 1.9 min on 16 vCPUs (Intel Xeon)."]}}